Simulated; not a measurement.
{"material": "amorphous Sb₃₄Te₆₆", "family": "infrared chalcogenide glasses", "design": {"base": "Te", "second": "Sb", "second_percent": 34, "third": null, "third_percent": 0, "fourth": null, "fourth_percent": 0}, "nominal_atomic_percent": {"Sb": 34.0, "Te": 66.0}, "method": "One cell of this glass, which learned potentials quenched from the melt and DFT then relaxed. One cell's values scatter about the glass's. The melts were cooled under a load, which was chosen to bring six trial glasses near their measured densities. So fast a quench leaves more disorder than a real glass has, and the composition may really crystallise or unmix. VASP then calculated the cells in r²SCAN+rVV10 at one k-point, without spin. A cell counts as relaxed if no force is over 0.15 eV/Å. A learned potential proposes how the ions follow a strain or a field, and directions in which it slides are pinned. That can leave one cell's modulus a fifth too high. The moduli are Voigt's averages, an upper bound. Neighbours are counted within 0.4 Å of the sum of their covalent radii but not across four-membered rings, and their means are over the atoms. The mean bond length averages each kind of bond's median. The formation energy is from the elements' crystals and molecules, whose runs had their own cutoff and k-meshes, with no correction. The electrons' responses are plain r²SCAN's. The spectrum is of independent electrons on a finer mesh, with the empty bands raised by HSE06's shift. Tauc's line is fitted where α is 100,000 to 400,000 per cm. The index is at 1550 nm, from that spectrum alone. The index leaves out the defects' absorption, below the Tauc gap or under 0.25 eV in r²SCAN. A nearly gapless cell's index can be a fifth from the others'.", "check_against_measurements": {"summary": "Against measurements on chalcogenide films and glasses, this method's mean error, and its root-mean-square error in a change, were: density 3% low and 4% (32 cases, and 1 with no value); Young's modulus 14% low and 20% (32 cases); index 7% high and 11% (18 cases); dielectric constant κ 4% high and 24% (8 cases, and 2 with no value); Tauc gap 22% low and 29% (27 cases). Over amorphous materials of all sorts, they were 1% high and 2% for 50 bond lengths, and 1% high and 13% for 53 coordination numbers. Between like materials the Tauc gap did no better than predicting no change. There were too few cases to judge dielectric constant κ. No formation energy or thermal conductivity was compared.", "properties": {"density": {"bar": "met", "least_change_taken_as_resolved": "10%"}, "Young's modulus": {"bar": "missed, with an error in a change of 20%, against a bar of 13% and 44% for predicting no change", "least_change_taken_as_resolved": "22%"}, "refractive index": {"bar": "missed, with an error in a change of 11%, against a bar of 3.5% and 22% for predicting no change", "least_change_taken_as_resolved": "13%"}, "mean bond length": {"bar": "missed, with an error in a change of 2.7% among films, against a bar of 2% and 22% for predicting no change", "least_change_taken_as_resolved": "4%"}, "mean coordination number": {"bar": "missed, with an error in a change of 13% (15% among films), against a bar of 10% and 69% for predicting no change", "least_change_taken_as_resolved": "17%"}}, "failed": {"Tauc gap, between like materials": "an error in a change of 29%, against a bar of 9% and 24% for predicting no change"}}, "atoms_in_the_cell": {"Sb": 34, "Te": 66}, "density_g_per_cm3": 5.903, "youngs_modulus_gpa": 22.685, "mean_coordination": 2.64, "mean_bond_length_angstrom": 2.907, "formation_energy_ev_per_atom": 0.015, "refractive_index": 5.373, "tauc_gap_ev": 0.614, "bulk_modulus_gpa": 20.139, "shear_modulus_gpa": 8.643, "hse06_gap_between_levels_at_gamma_ev": 0.635, "failures": ["It gave no response to a field. The electrons didn't reach self-consistency."], "structure_from_the_learned_potential": {"cubic_cell_side_angstrom": 15.02, "positions_angstrom": {"Sb": [[12.124, 10.493, 9.155], [2.868, 10.869, 2.13], [11.216, 0.52, 8.669], [8.896, 9.46, 11.009], [14.308, 12.082, 4.897], [8.781, 0.46, 4.542], [0.706, 9.929, 8.231], [12.384, 12.322, 1.823], [8.654, 12.561, 8.709], [5.014, 10.748, 0.176], [3.552, 11.986, 6.108], [9.615, 6.42, 5.866], [12.5, 7.75, 12.64], [2.289, 1.083, 13.273], [11.222, 3.74, 11.878], [8.602, 10.899, 0.608], [4.12, 4.738, 9.056], [5.868, 2.424, 14.458], [13.209, 2.003, 0.783], [7.231, 2.651, 5.866], [11.43, 8.088, 1.727], [14.481, 13.355, 11.792], [9.541, 14.956, 0.658], [4.951, 9.723, 9.458], [1.998, 4.628, 0.525], [3.707, 7.679, 5.988], [3.735, 0.813, 7.105], [8.295, 5.971, 13.123], [14.721, 2.262, 10.364], [13.838, 7.968, 4.891], [0.613, 2.932, 4.251], [8.988, 3.766, 1.326], [0.438, 5.757, 7.696], [8.805, 3.34, 10.229]], "Te": [[3.706, 11.422, 12.661], [1.641, 14.292, 5.733], [7.974, 4.852, 4.14], [8.534, 7.737, 2.034], [5.686, 0.321, 10.561], [4.875, 7.529, 3.252], [5.951, 2.469, 8.646], [5.821, 13.707, 7.231], [14.647, 8.423, 1.67], [14.446, 6.275, 11.218], [3.813, 4.826, 2.782], [9.57, 12.729, 2.718], [2.074, 9.183, 13.158], [0.756, 13.667, 14.274], [8.375, 13.01, 13.77], [5.127, 14.633, 13.498], [9.557, 10.08, 7.711], [14.661, 10.554, 11.16], [5.673, 9.814, 6.738], [10.558, 7.089, 10.665], [0.06, 6.952, 14.396], [12.28, 1.13, 11.549], [12.741, 14.535, 4.27], [13.224, 7.908, 7.624], [7.092, 1.791, 2.122], [13.935, 1.055, 7.657], [3.498, 8.185, 0.381], [12.805, 4.641, 9.602], [3.231, 2.02, 0.855], [7.645, 8.724, 13.451], [10.204, 3.139, 7.764], [11.852, 5.875, 4.179], [10.907, 12.717, 10.495], [9.049, 2.347, 13.794], [2.437, 7.456, 8.936], [5.545, 10.446, 3.278], [1.487, 9.861, 5.348], [6.684, 11.672, 10.697], [8.771, 8.802, 4.561], [5.611, 13.613, 1.1], [11.008, 1.998, 2.69], [6.027, 6.213, 11.243], [4.734, 1.835, 4.704], [5.491, 5.555, 6.758], [11.31, 10.369, 14.882], [0.148, 3.012, 13.352], [13.885, 12.324, 7.733], [8.582, 0.486, 10.654], [1.331, 5.881, 5.032], [1.891, 3.151, 8.076], [6.493, 5.323, 0.214], [2.872, 11.824, 8.878], [6.895, 13.351, 4.701], [3.225, 13.714, 2.542], [7.376, 7.72, 9.316], [4.154, 3.127, 12.048], [10.534, 13.956, 6.297], [14.383, 4.409, 2.21], [12.088, 10.303, 4.413], [1.407, 14.839, 10.349], [0.029, 11.073, 0.582], [12.169, 14.257, 14.698], [13.313, 3.206, 5.954], [3.411, 5.573, 13.124], [14.928, 0.503, 2.497], [11.301, 6.063, 14.707]]}}, "structure_relaxed_by_dft": {"cubic_cell_side_angstrom": 15.232, "positions_angstrom": {"Sb": [[12.153, 10.775, 9.166], [3.322, 11.02, 2.134], [11.266, 0.546, 8.843], [8.999, 9.467, 10.996], [14.542, 12.329, 5.088], [8.944, 0.547, 4.352], [0.723, 10.156, 8.326], [12.659, 12.636, 1.838], [8.684, 12.859, 8.777], [4.994, 10.72, 14.909], [3.675, 12.212, 6.027], [9.992, 6.264, 5.937], [12.477, 7.843, 12.614], [1.944, 0.962, 13.672], [11.44, 3.614, 12.238], [9.035, 11.08, 0.553], [3.896, 4.865, 9.466], [5.588, 2.471, 14.654], [13.476, 2.178, 0.924], [7.569, 2.509, 6.028], [11.908, 8.101, 1.416], [14.378, 13.394, 12.254], [9.646, 0.016, 0.725], [5.043, 9.903, 9.434], [2.227, 5.013, 0.795], [3.746, 7.775, 6.181], [3.779, 0.86, 7.316], [8.095, 6.086, 13.185], [14.875, 2.176, 10.351], [14.168, 8.08, 4.805], [0.533, 3.073, 4.53], [8.877, 3.89, 1.492], [0.334, 5.969, 7.928], [9.011, 3.502, 10.6]], "Te": [[3.256, 11.557, 12.861], [1.866, 14.641, 5.739], [7.946, 4.862, 4.478], [9.134, 7.867, 2.072], [6.164, 0.362, 9.989], [4.829, 7.634, 3.492], [5.971, 2.884, 8.828], [6.233, 13.655, 6.754], [0.784, 8.289, 2.111], [14.592, 6.216, 11.684], [4.21, 4.98, 2.911], [9.968, 12.705, 2.782], [1.605, 9.291, 13.478], [0.592, 13.48, 14.689], [8.614, 13.247, 13.975], [5.059, 15.008, 13.524], [9.666, 10.491, 7.654], [14.786, 10.755, 11.339], [5.735, 9.924, 6.699], [10.693, 7.123, 10.57], [14.866, 7.219, 15.054], [12.407, 1.035, 11.633], [12.952, 14.72, 4.284], [13.515, 8.009, 7.635], [6.909, 1.896, 1.995], [13.975, 1.15, 7.785], [3.657, 8.027, 14.905], [13.001, 4.679, 9.924], [3.135, 2.247, 0.995], [7.924, 8.875, 13.558], [10.451, 3.267, 8.16], [12.197, 5.78, 4.164], [10.966, 12.809, 10.728], [9.289, 2.371, 14.207], [2.284, 7.713, 9.183], [6.17, 10.683, 3.235], [1.449, 9.984, 5.493], [6.749, 11.859, 10.686], [9.193, 8.686, 4.697], [5.811, 13.603, 0.545], [10.893, 2.083, 2.985], [5.673, 6.532, 11.502], [4.991, 1.831, 4.947], [5.408, 5.612, 7.201], [11.734, 10.558, 14.996], [15.07, 2.921, 13.846], [14.001, 12.624, 7.886], [8.738, 0.691, 11.093], [1.325, 5.981, 5.292], [1.948, 2.989, 8.126], [6.588, 5.522, 0.248], [2.96, 12.094, 8.766], [6.906, 13.249, 4.064], [3.42, 13.824, 2.097], [7.311, 7.764, 9.439], [3.636, 2.782, 12.133], [10.607, 14.368, 6.198], [14.816, 4.557, 2.319], [12.46, 10.489, 4.474], [1.203, 14.902, 10.925], [0.414, 10.929, 0.926], [12.314, 14.711, 15.04], [13.364, 3.462, 6.078], [3.305, 5.442, 13.189], [15.196, 0.648, 2.628], [11.215, 6.18, 14.658]]}}, "run_times": ["melt and quench on a learned NEP in LAMMPS, and an anneal on PET-MAD-S 1.6, 6 runs (100 atoms): 975 to 1,348 s each on 4 vCPUs (AMD EPYC).", "r²SCAN+rVV10 relaxation in VASP, 6 runs (100 atoms): 691 to 2,427 s each on 16 vCPUs (AMD EPYC, Intel Xeon).", "r²SCAN response to a field in VASP, with no result, 3 runs: 6,711 to 9,526 s each on 16 vCPUs (AMD EPYC, Intel Xeon).", "r²SCAN+rVV10 elastic constants in VASP, 6 runs (100 atoms): 945 to 2,268 s each on 16 vCPUs (AMD EPYC, Intel Xeon).", "HSE06 levels in VASP, 4 runs (100 atoms): 218 to 296 s each on 16 vCPUs (AMD EPYC).", "r²SCAN optical spectrum in VASP, 4 runs (100 atoms): 473 to 1,050 s each on 16 vCPUs (AMD EPYC, Intel Xeon).", "r²SCAN response to a field in VASP (100 atoms): 4,289 s on 16 vCPUs (Intel Xeon)."]}